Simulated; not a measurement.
{"formula": "Au3Al", "space_group": "Immm", "property": "relaxed structure and formation energy", "method": {"name": "r²SCAN", "program": "our DFT code", "known_error": "On alloys and other crystals with few anions or none in our tests, it missed measured formation enthalpies by 0.05 eV per atom and volumes by 1.5% on average. Its competing phases and elements may have used one too. Put on one zero, their energies agreed within 0.13 meV per atom in nine of ten, but about one magnetic run in fifty ended in another state."}, "notes": ["A learned potential took the relaxation's first steps, and DFT finished it. No distortion of lower symmetry was looked for, except any that an order of spins or orbitals brings, so the crystal may be unstable against one.", "The values with spin–orbit coupling rest on a further run, with no atom moved. All the others leave it out. In our tests on six compounds, our DFT code and VASP differed by 0.01 eV per atom on average in the coupling's effect on the formation energy.", "The hull is built from a list of measured and predicted phases of these elements, in the same method. Most of those were relaxed by a learned potential and then loosely by DFT, which in a few left the potential's cell as it was.", "In our tests the cohesive energies of 22 transition metals missed by 0.4 eV per atom on average, and a compound carries its elements' errors in proportion.", "The states at the Fermi level are averaged over about 0.1 eV.", "A label such as Au1 counts that element's sites, in the structure's order.", "The formation energy is relative to fcc Au and fcc Al."], "structure": {"cell": {"a": 3.561, "b": 4.282, "c": 8.845}, "sites": [["Au", "2a", 0, 0, 0], ["Au", "4j", 0.5, 0, 0.2812], ["Al", "2c", 0.5, 0.5, 0]], "relaxed_in": "r²SCAN", "before_relaxation": {"source": "a calculated one from the Alexandria database", "space_group": "Immm", "cell": {"a": 3.536, "b": 4.38, "c": 8.965}, "sites": [["Au", "2a", 0, 0, 0], ["Au", "4j", 0.5, 0, 0.2806], ["Al", "2c", 0.5, 0.5, 0]]}}, "values": {"formation_energy_eV_per_atom": -0.218, "energy_above_hull_meV_per_atom": 37, "cohesive_energy_eV_per_atom": 3.68, "band_gap_eV": 0.0, "states_at_fermi_level_per_eV_per_atom": 0.22, "unenhanced_sommerfeld_coefficient_mJ_per_K2_per_mol_of_atoms": 0.52, "density_g_per_cm3": 15.21, "volume_Å3_per_atom": 16.86, "magnetic_order": "none", "formation_energy_with_spin_orbit_eV_per_atom": -0.232, "band_gap_with_spin_orbit_eV": 0.0, "states_at_fermi_level_with_spin_orbit_per_eV_per_atom": 0.22, "dimensions_of_bonding": 3, "is_polar": false, "nearest_neighbours_Å": {"Au–Al": 2.63}, "neighbours": {"Au1": "4 Al at 2.78 Å and 8 Au (4 at 2.89 and 4 at 3.06 Å) [distorted cuboctahedron]", "Au2": "4 Al (2 at 2.63 and 2 at 3.28 Å) and 8 Au (4 at 2.84, 2 at 2.89 and 2 at 3.06 Å)", "Al": "12 Au (4 at 2.63, 4 at 2.78 and 4 at 3.28 Å)"}, "shortest_distances_of_other_pairs_Å": {"Al–Al": 3.56}, "lowest_mixture_of_other_formulas": [{"formula": "Au8Al3", "space_group": "R-3c", "share_of_atoms": 0.688, "formation_energy_eV_per_atom": -0.274, "structure_is_from": "the Materials Project"}, {"formula": "Au4Al", "space_group": "P2_13", "share_of_atoms": 0.312, "formation_energy_eV_per_atom": -0.212, "structure_is_from": "the Materials Project"}], "energy_above_that_mixture_meV_per_atom": 37}, "notes_on_the_results": {"notes": ["Another structure of this formula, one built by analogy with a form of Ag₃Al, in space group R3, lies 8 meV per atom below the crystal. That structure has a formation energy of −0.226 eV per atom and 17.0 Å³ per atom, and is listed with 20 atoms in its primitive cell. On its own mesh of k-points, that structure's gap is zero in r²SCAN.", "The relaxed crystal is itself among the listed phases, one from Alexandria.", "No lower state came from starting with parallel spins."]}, "run_times": {"relaxation_and_ground_state": ["The learned potential PET-MAD, first guess at the structure, which DFT may not use (4 atoms): 14 s on 4 vCPUs (AMD EPYC).", "Our DFT code, r²SCAN single point, 4 runs (4 atoms): from 6 s (480 k-points, light settings) to 9 s (480 k-points, spin-polarised, light settings) on 4 vCPUs (AMD EPYC), summing to 31 s.", "Our DFT code, r²SCAN relaxation (4 atoms, 576 k-points, 6 steps): 12 s on 4 vCPUs (AMD EPYC).", "Our DFT code, r²SCAN relaxation (4 atoms, 3,072 k-points, 9 steps): 24 s on 16 vCPUs (AMD EPYC).", "Our DFT code, r²SCAN single point with band energies (4 atoms, 768 k-points, bands at 485 k-points): 17 s on 4 vCPUs (AMD EPYC).", "Our DFT code, r²SCAN single point with density of states (4 atoms, 2,048 k-points): 11 s on 4 vCPUs (AMD EPYC).", "Our DFT code, r²SCAN+SOC single point with density of states (4 atoms, 2,048 k-points): 19 s on 16 vCPUs (AMD EPYC).", "Together these used 17 vCPU-minutes."]}}